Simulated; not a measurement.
{"formula": "SmCrO3", "space_group": "Pnma", "property": "sound speeds, the Debye temperature, and rough estimates of the thermal conductivity", "method": {"name": "Christoffel's equation for sound, starting from the crystal as relaxed in PBE+D3", "program": "dft", "run_in": "PBE+D3", "by_quantity": ["Debye temperature, longitudinal speed of sound, transverse speed of sound: PBE+D3, from the elastic constants"], "in_general": "The elastic constants, from strained cells in the ground state's own method, give the speeds and the Debye temperature. Cahill's model gives the conductivity of a glass, and Slack's formula a rough one for the crystal, with no scattering calculated and the anharmonicity guessed from Poisson's ratio. In our test on 51 measured crystals, with r²SCAN's elastic constants, Slack's was typically off by a factor of 2.6, either way. The ground state's own program gives the stresses. Our own scripts fit the elastic constants to them, and apply the published formulas.", "caveats": ["Our PAW files hold the 4f electrons of Sm in the core, as those of a trivalent ion, so its 4f moments and levels are left out unless a method treats that shell by name."]}, "structure": {"cell": {"a": 5.538, "b": 7.631, "c": 5.33}, "sites": [["Sm", "4c", 0.0588, 0.25, 0.4857], ["Cr", "4a", 0, 0, 0], ["O", "4c", 0.4766, 0.25, 0.5895], ["O", "8d", 0.2046, 0.5468, 0.7014]], "relaxed_in": "PBE+D3", "starting_structure": "a calculated one from the Materials Project"}, "values": {"longitudinal_sound_speed_of_a_polycrystal_in_km/s": 6.5, "shear_sound_speed_of_a_polycrystal_in_km/s": 3.52, "Debye_mean_of_the_sound_speeds_in_km/s": 3.91, "highest_sound_speed_in_any_direction_in_km/s": 6.86, "lowest_sound_speed_in_any_direction_in_km/s": 2.8, "acoustic_impedance_of_a_polycrystal_in_MRayl": 48.0, "Debye_temperature_from_the_elastic_constants_in_K": 520, "least_lattice_thermal_conductivity_at_300_K_by_Cahill's_model_in_W/(m_K)": 1.23, "lattice_thermal_conductivity_at_300_K_by_Slack's_formula_in_W/(m_K)": 7.4}, "notes_on_the_results": {"notes": ["Sound, from the elastic constants by the DFT code's PBE+D3: in a polycrystal 6.50 km/s lengthwise and 3.52 in shear, from a bulk modulus of 190 GPa, a shear modulus of 91.4 GPa and a density of 7.38 g/cm³. Its acoustic impedance is 48.0 MRayl.", "The three waves' speeds in km/s are 6.02, 3.89 and 3.78 along a; 6.86, 3.78 and 3.40 along b; 6.31, 3.89 and 3.40 along c. Over all directions they range from 2.80 to 6.86.", "Debye temperature: 520 K, from a mean speed of 3.91 km/s, which is over the single crystal's directions and weights the slowest waves most.", "Cahill's model gives 1.23 W/(m K) at 300 K for the conductivity that its lattice would have as a glass, which is roughly the least that it could have.", "Slack's formula gives 7.4 W/(m K) at 300 K, for 20 atoms in the primitive cell and a Grüneisen parameter of 1.73, which is only guessed from Poisson's ratio, 0.29. No scattering of phonons was calculated."]}, "run_times": {"this_calculation": ["PBE+D3 relaxation in a fixed cell for the elastic constants, 7 runs (20 atoms, 90 k-points, spin-polarised): from 13 s (1 step) to 2.0 min (5 steps) on 16 vCPUs, summing to 6.8 min."]}}